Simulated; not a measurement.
{"formula": "W2MoSe6", "space_group": "P-6m2", "property": "point defect", "of": {"defect": "Ni on W's site"}, "method": {"name": "HSE06 supercell at one k-point, with the atoms held where r²SCAN+rVV10 left them after a search in PBEsol, and corrected for its size", "program": "VASP 6.6.1, with our DFT code for the band gap and the permittivities, and pydefect 0.10.1 for the correction", "known_error": "Twelve levels of V to Ni in five semiconductors, none an oxide or halide, lay 0.2 eV too near the valence band on average and up to 0.75."}, "notes": ["Charges from +2 to −4 were calculated, in a supercell of 81 atoms whose images lie 9.9 Å apart. There, at one mean-value k-point, away from Γ, VASP relaxed 35 defect structures with PBEsol, and then, with r²SCAN+rVV10, the best at each charge that the defect held. A relaxation stops, often at its first step in the second functional, once it is predicted to gain under 4 meV more in the first or 8 meV in the second, and that gain is counted. One that runs out of steps may have up to 50 meV left. The size correction (after Kumagai and Oba) uses a static permittivity of 5.6 to 14.7 by axis.", "The remaining notes are on the crystal's structure and ground state.", "The gap in r²SCAN+rVV10 is typically 20 to 30% too narrow, by our tests."], "caution": "Some of these results are doubtful; see the notes after them.", "structure": {"cell": {"a": 3.301, "c": 20.302}, "sites": [["W", "2g", 0, 0, 0.3232], ["Mo", "1c", "1/3", "2/3", 0], ["Se", "2g", 0, 0, 0.0817], ["Se", "2h", "1/3", "2/3", 0.2412], ["Se", "2h", "1/3", "2/3", 0.4052]], "relaxed_in": "r²SCAN+rVV10", "starting_structure": "a calculated one from the Alexandria database"}, "values": {"stable_charges": null, "transition_levels": null}, "ground_state": {"method": "r²SCAN+rVV10", "program": "our DFT code", "energy_above_hull_meV_per_atom": 11, "magnetic_order": "none"}, "notes_on_the_results": {"notes": ["VASP then ran HSE06 on six of the defect's structures and on the perfect cell, with the atoms held. Those are the states that were stable in r²SCAN or might become so, with any other spin that lay lowest in PBEsol but that neither of the two could hold, and the hybrid hasn't tested any other charge. The valence-band top is the perfect cell's highest level, moved by r²SCAN's step from its k-point to the true top, and the gap of 1.5 eV is HSE06's by our DFT code. These values leave out spin–orbit coupling, which narrows the ground state's gap by 0.08 eV.", "Its levels in HSE06 aren't settled, since not every run finished soundly.", "Counting from the valence-band top, the study from r²SCAN+rVV10's energies, in the same gap, has (+2/+1) at 0.16 eV; (+1/0) at 0.28 eV; (0/−1) at 0.80 eV; (−1/−2) at 1.16 eV.", "These further numbers aren't settled. A state at a charge of +2 isn't counted, since some of the charge is in a band. If it is counted, then by HSE06's own states, at +2, +1, 0, −1 and −2, (+2/0) lies 0.24 eV above the valence-band top, (0/−1) lies 0.69 eV below the conduction-band bottom and (−1/−2) lies 0.13 eV below the conduction-band bottom. The energy of so spread a hole depends on the cell. At its one k-point, the perfect crystal's highest filled level lies 0.18 eV below the valence-band top, and the hole gains up to 0.08 eV by exchange with itself.", "The remaining notes are on the crystal's structure and ground state.", "The crystal lies 11 meV per atom above another structure of this formula, one from our own calculations in space group Cmcm."]}, "run_times": {"this_property": ["Our DFT code, r²SCAN single point, 2 runs (9 atoms): 13 s (98 k-points) and 17 s (242 k-points) on 4 vCPUs (AMD EPYC).", "Our DFT code, r²SCAN single point with band energies, 2 runs (9 atoms, 98 k-points): 18 s (bands at 23 k-points) and 23 s (bands at 47 k-points) on 4 vCPUs (AMD EPYC).", "Our DFT code, HSE06 single point with band energies (9 atoms, 128 k-points, bands at 3 k-points): 95 s on 16 vCPUs (Intel Xeon).", "Our DFT code, r²SCAN single point with band energies (9 atoms, 162 k-points, bands at 4 k-points): 18 s on 4 vCPUs (Intel Xeon).", "Our DFT code, r²SCAN DFPT Γ-point phonons, permittivity and Born charges with their ground state (9 atoms, 200 k-points, further k-points of its own for the field's response): 99 s on 16 vCPUs (Intel Xeon).", "pydefect, finite-size charge corrections, 43 runs: 2 to 4 s each on 4 vCPUs, summing to 96 s.", "Its runs, timed or not, include those on the perfect crystal, and the semilocal search for the defect's structures."]}}